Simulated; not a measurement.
{"formula": "KErMo2O8", "space_group": "Pbcn", "property": "elastic stiffness", "method": {"name": "r²SCAN, from the stresses under strains of about 1% with the atoms relaxed, at 0 K", "program": "our DFT code", "known_error": "In our tests of r²SCAN on semiconductors and insulators without moments, the bulk modulus was typically 6% from the measured one (167 crystals), and the shear modulus 4%, mostly too high (57)."}, "notes": ["The constants are the independent ones, in Voigt's notation, with x along a and y in the plane of a and b.", "The first three moduli are a polycrystal's, as Hill's means of Reuss's and Voigt's bounds, and they give the sound speeds and the Debye temperature. The hydrostatic bulk modulus is a single crystal's, in the limit of zero pressure. The minimum conductivity is Cahill's estimate of what vibrations alone would carry in the same solid fully disordered, at high temperature, and isn't the crystal's.", "An elastically stable crystal can still have unstable vibrations.", "With 4f held in the core, any softening from those electrons' order or their response to a strain is left out. In our tests on 19 such crystals of trivalent lanthanides, eight of them elements, the bulk modulus was typically 4% from the measured one.", "The remaining notes are on the crystal's structure and ground state.", "Er is calculated as trivalent, with its 4f electrons held in the core, so their moment and levels are left out. Its PAW file is pslibrary's, regenerated with an added f projector that was set by agreement with VASP.", "The gap in r²SCAN is usually too narrow, but the 4f levels that are left out, above all Pr's and Tb's, can really lie inside a wide gap, and make the real one narrower still."], "values": {"bulk_modulus_GPa": 37.2, "shear_modulus_GPa": 18.5, "young_modulus_GPa": 47.5, "poisson_ratio": 0.29, "elastically_stable": true, "elastic_constants_GPa": {"C11": 114, "C12": 22.0, "C13": 28.4, "C22": 35.8, "C23": 25.3, "C33": 73.9, "C44": 17.5, "C55": 22.7, "C66": 11.9}, "density_g_per_cm3": 4.76, "hydrostatic_bulk_modulus_GPa": 32.8, "bulk_modulus_bounds_GPa": [32.8, 41.7], "shear_modulus_bounds_GPa": [16.7, 20.3], "universal_anisotropy_index": 1.4, "bulk_over_shear_modulus": 2.02, "young_moduli_along_x_y_z_GPa": [97.3, 25.7, 54.4], "linear_compressibilities_along_x_y_z_per_TPa": [3.27, 22.8, 4.49], "longitudinal_sound_speed_km_per_s": 3.6, "transverse_sound_speed_km_per_s": 1.97, "mean_sound_speed_km_per_s": 2.2, "debye_temperature_K": 263, "minimum_lattice_thermal_conductivity_W_per_m_K": 0.68}, "structure": {"cell": {"a": 5.038, "b": 18.55, "c": 7.86}, "sites": [["K", "4c", 0, 0.2252, 0.25], ["Er", "4c", 0, 0.9963, 0.25], ["Mo", "8d", 0.0209, 0.4002, 0.5094], ["O", "8d", 0.1055, 0.3139, 0.985], ["O", "8d", 0.2343, 0.4038, 0.3312], ["O", "8d", 0.2421, 0.4076, 0.6862], ["O", "8d", 0.2477, 0.034, 0.5031]], "relaxed_in": "r²SCAN", "starting_structure": "a measured one from the Crystallography Open Database"}, "ground_state": {"method": "r²SCAN", "program": "our DFT code", "energy_above_hull_meV_per_atom": 0, "magnetic_order_without_4f_moments": "none"}, "run_times": {"this_property": ["Our DFT code, r²SCAN relaxation in a fixed cell for the elastic constants, 7 runs (48 atoms, 24 k-points): from 21 s (3 steps) to 67 s (6 steps) on 16 vCPUs, summing to 5.1 min."]}}